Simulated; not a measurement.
{"formula": "Hf2Pt2AlBi", "space_group": "I-42d", "property": "refractive index and optical absorption", "method": {"name": "r²SCAN by independent particles, moved to HSE06's gap, without excitons, local fields, phonons or spin–orbit coupling", "program": "dft", "known_error": "In our tests on 54 crystals with direct gaps over 1.2 eV, it missed the refractive index measured below the gap by 3% on average, while Abbe numbers were about a quarter too high, and absorption near the edge was often only half the measured."}, "notes": ["If p, d or f levels of Pt and Bi form a band edge, spin–orbit coupling mixes them, which can brighten a weak or forbidden transition, though not one that parity forbids.", "The onsets share the error of HSE06's gap. In our tests on nine compounds of Pd, Pt or Ir without moments, none an oxide, fluoride or chloride, HSE06 missed the measured gap by 0.3 eV on average, either way.", "The remaining notes are on the crystal's structure and ground state.", "In an intermetallic compound, boride, carbide or silicide of a transition metal, the gap in r²SCAN can be too wide as well as too narrow.", "With spin–orbit coupling a gap in r²SCAN is usually too narrow, so it needn't be nearer the real one than the gap without."], "caution": "Some of these results are doubtful; see the notes after them.", "values": {"refractive_index_at_long_wavelengths": 4.05, "electronic_permittivity": 16.4, "refractive_index_at_589_nm": 5.37, "refractive_index_at_589_nm_by_polarisation": {"across c": 5.3, "along c": 5.53}, "birefringence_at_long_wavelengths": 0.019, "birefringence_at_589_nm": 0.227, "abbe_number": null, "onset_of_direct_absorption_at_1_per_μm_eV": 1.62, "onset_above_band_gap_eV": 0.48, "onset_of_direct_absorption_at_10_per_μm_eV": 1.82, "direct_absorption_at_589_nm_per_μm": 17, "efficiency_of_an_ideal_solar_cell_0.5_μm_thick_by_direct_absorption_percent": 19.8}, "structure": {"cell": {"a": 6.335, "c": 12.632}, "sites": [["Hf", "8c", 0, 0, 0.245], ["Pt", "8d", 0.2301, 0.25, 0.125], ["Al", "4a", 0, 0, 0], ["Bi", "4b", 0, 0, 0.5]], "relaxed_in": "r²SCAN", "starting_structure": "a calculated one from the Open Quantum Materials Database"}, "ground_state": {"method": "r²SCAN", "program": "dft", "energy_above_hull_meV_per_atom": 0, "magnetic_order": "none"}, "notes_on_the_results": {"notes": ["Every transition is moved up by 0.16 eV, which makes the least direct gap 1.14 eV, as in HSE06. That is also its band gap.", "The transition across r²SCAN's least direct gap, at Γ, is forbidden or nearly so: its Kane energy 2|p|²/m is under 0.01 eV. The first transition at that point whose mean Kane energy is 1 eV or more lies 0.91 eV higher.", "Direct absorption that is under 1 per μm, but can still matter in a thick piece, begins at the least direct gap of 1.14 eV.", "The polarisations' onsets lie close together: their spread, from where one reaches 1 per μm to where all do, is 0.05 eV.", "Up to 8 eV, the mean ε₂, smoothed by 0.1 eV, has peaks of 26 at 3.1 eV and 12 at 6.7 eV.", "Light of 589 nm lies above the direct gap, so the index there is the real part of a complex one, which we haven't tested and which can change fast with the wavelength. The mean index rises by 0.2656 from 656 to 486 nm, for an Abbe number of 16.5, which doesn't count, since the crystal absorbs at or near those wavelengths.", "Sunlight (AM1.5G) offers 42.9 mA/cm² above the band gap of 1.14 eV, of which a film 500 nm thick on a mirror, with no reflection at its front, absorbs 25.8. With only the radiative loss of a perfect absorber with that gap, a film's efficiency would be 19.8%.", "Spin–orbit coupling, which is left out, narrows the least direct gap by 0.11 eV, and may move the onsets by as much."]}, "run_times": {"this_property": ["HSE06 single point with band energies (12 atoms, 75 k-points, bands at 6 k-points): 52 s on 16 vCPUs (AMD EPYC).", "r²SCAN single point with independent-particle optics (12 atoms, 147 k-points, 195 bands, k·p interpolation between the k-points): 2.1 min on 4 vCPUs (AMD EPYC).", "r²SCAN single point with independent-particle optics (12 atoms, 147 k-points, 1 k-point for the optics, 58 empty bands): 47 s on 4 vCPUs (AMD EPYC).", "Together these used 25 vCPU-minutes."]}}